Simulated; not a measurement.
{"formula": "BaEr2Si3O10", "space_group": "P2_1/m", "property": "large polarons", "method": {"name": "r²SCAN, by Fröhlich's model and Feynman's solution of it, from the band masses, the Born charges and the vibrations at Γ", "program": "our DFT code", "known_error": "In our tests on six simple semiconductors and halides, the electrons' coupling lay within 20% of the value that follows from measurements in five (listed by Devreese, arXiv:cond-mat/0004497) and was half of it in CuCl (whose measured phonon we took from memory), and holes, edges of d or f bands and compounds of Pb, Bi or Po weren't tested; none of those tests used our PAW files with 4f in the core."}, "notes": ["With 4f held in the core, the band edges are those of the other electrons, and the real crystal may have a 4f level between them.", "Masses are in electron masses, at the polar phonons' energy from each band edge, and α is the Fröhlich coupling. The model leaves out short-range forces, which can trap a carrier whatever its α.", "Here k is in the reciprocal vectors of the cell that is given.", "The remaining notes are on the crystal's structure and ground state.", "Er is calculated as trivalent, with its 4f electrons held in the core, so their moment and levels are left out. Its PAW file is pslibrary's, regenerated with an added f projector that was set by agreement with VASP.", "The gap in r²SCAN is usually too narrow, but the 4f levels that are left out, above all Pr's and Tb's, can really lie inside a wide gap, and make the real one narrower still."], "values": {"electron_frohlich_coupling": 2.56, "electron_polaron_binding_meV": 147, "electron_polaron_mass_m_e": 0.79, "hole_frohlich_coupling": null, "hole_polaron_binding_meV": null, "hole_polaron_mass_m_e": null, "mean_longitudinal_polar_phonon_meV": 55}, "structure": {"cell": {"a": 5.376, "b": 12.154, "c": 6.822, "beta": 106.68}, "sites": [["Ba", "2e", 0.2396, 0.25, 0.4812], ["Er", "4f", 0.1549, 0.5999, 0.1823], ["Si", "2e", 0.4196, 0.25, 0.0119], ["Si", "4f", 0.3048, 0.5599, 0.7131], ["O", "2e", 0.1241, 0.25, 0.8637], ["O", "2e", 0.634, 0.25, 0.8881], ["O", "4f", 0.1034, 0.5488, 0.8528], ["O", "4f", 0.1612, 0.6207, 0.5008], ["O", "4f", 0.438, 0.056, 0.6924], ["O", "4f", 0.4519, 0.1426, 0.162]], "relaxed_in": "r²SCAN", "starting_structure": "a measured one from the Crystallography Open Database"}, "ground_state": {"method": "r²SCAN", "program": "our DFT code", "energy_above_hull_meV_per_atom": 0, "magnetic_order_without_4f_moments": "none"}, "notes_on_the_results": {"notes": ["ε∞ is 3.05 and ε₀ is 9.67, and 1/ε∞ − 1/ε₀, as a mean over directions, is 0.224. The longitudinal polar modes that screen most lie between 23 and 133 meV. One mean stands for them only roughly.", "Electrons, at Γ: the conductivity mass is 0.47, and α uses ⟨√m⟩² = 0.46. Summed over the polar modes, α is 2.56, and with a mean phonon of 55 meV the length √(ħ/2mω) is 12.2 Å. The polaron is bound by 147 meV, and its mass is 0.79.", "Holes, at Γ: the conductivity mass is 7.5, and α uses ⟨√m⟩² = 6.2. Summed over the polar modes, α is 9.36, and with a mean phonon of 56 meV the length √(ħ/2mω) is 3.3 Å. The polaron is bound by 678 meV, and its mass is 640. By direction and band, the masses run from about 3.9 to 21 or more, so one mass stands for them only roughly. The polaron's binding and mass are unsure, since so strongly coupled a carrier may well trap itself and hop, which a large polaron's model doesn't describe. Many carriers would lie further from the edge than the band was followed, so the conductivity mass and the polaron's mass are rough. None of these numbers for the holes counts as a value, since in some directions their band turns back short of the energy at which its mass is fitted, so that the fitted masses jump from one direction to the next, and since in r²SCAN another valley at a point near k = (0.07, 0, −0.42), or a flat stretch of the band, lies within 0.05 eV of their edge, and the model leaves that out.", "Each band within 0.12 eV of an edge is calculated out to 0.4 Å⁻¹ from it, and interpolated smoothly between the calculated directions. The conductivity mass is from the carriers' mean squared speed in those bands, by Boltzmann's weights. Their kT is set to two fifths of the phonons' energy, so that a parabolic band's current would be carried at that energy.", "For the coupling and the range of masses, a band is taken as a parabola in each direction, which understates α and the polaron's mass where it flattens further out. Where it doesn't reach the phonons' energy, the parabola is fitted where it comes nearest to that, and is rough. In the coupling, a split-off band counts by its Boltzmann factor at 300 K, or is left out if it's over 0.04 eV away and flat in some direction. A polaron's mass is the conductivity mass times the factor that Feynman's whole solution gives for the ellipsoid that best fits its band."]}, "run_times": {"this_property": ["Our DFT code, r²SCAN DFPT Γ-point phonons, permittivity and Born charges with their ground state (32 atoms, 24 k-points): 18 min on 16 vCPUs (Intel Xeon).", "Our DFT code, r²SCAN single point with band energies, 3 runs (32 atoms, 24 k-points): from 17 s (bands at 20 k-points) to 52 s (bands at 105 k-points) on 16 vCPUs (Intel Xeon), summing to 89 s.", "Our DFT code, r²SCAN single point with band energies (32 atoms, 24 k-points, bands at 5 k-points): 33 s on 4 vCPUs (Intel Xeon).", "Together these used 5.1 vCPU-hours."]}}